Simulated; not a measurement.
{"film": "amorphous In–Ga–Zn oxide (In:Ga:Zn = 1:1:2)", "defect": "one added H", "method": "Plane-wave PAW DFT in VASP 6.6.1, with the potentials In_d, Ga_d_GW, Zn, O and H, at 450 eV, in a periodic amorphous cell of about 72 metal atoms, made self-consistent at the one k-point (¼, ¼, ¼). Each run begins with a rough one in PBEsol, which in a charged cell gives a BRMIX warning, as it starts from neutral atoms. Every run is a single point at a structure that r²SCAN relaxed in our DFT code, in a cell that a learned potential had quenched. A defect's structure is a minimum from a search about one site. It needn't be the lowest there, nor its charge the stable one. The cell has one defect for about 100 O, and a uniform background cancels any charge. Its O are matched to the perfect film's by the least movement, which also names any vacant site, and a distance from the defect is from the nearest of that site and its H. r²SCAN and LAK are meta-GGAs, and HSE06 is a screened hybrid. A shift is a core electron's binding energy, as XPS sees it, less its element's mean in the perfect cell. An initial-state shift has no hole, and is that of the depth of r²SCAN's 1s level, for the metals too. A shift with the hole comes from the cost in total energy of taking an electron from one atom's O 1s, In 3d, Ga 2p or Zn 2p shell and out of the cell, while the valence electrons relax, without spin, and the atoms and the other core electrons are held. That cost less the 1s level's depth is set against its mean over eight O, or two atoms of that metal, drawn at random from the perfect cell, and the difference is added to the initial-state shift. A defect's cell is aligned with the perfect one on the levels of the half of the atoms that lie furthest from the defect. The atoms described are any hydroxyl's O, the nearest metal to any H on metal and, where electrons are trapped, the nearby metal or pair of metals whose spheres gain most s electrons in r²SCAN. Beside an H, those must also match the metals that hold the electrons in our DFT code. If that leaves no O or no metal, the most changed one is added, which is that within 4 Å whose 1s level the defect moves most, up or down. In, Ga and Zn count as bonded to O within 2.65, 2.35 and 2.5 Å, and to H within 2.45, 2.2 and 2.25, and H to O within 1.3.", "film's_making": "The film is modelled by 8 cubic, periodic and stoichiometric cells of 162 atoms, with no surface and no hydrogen of their own. A learned potential cooled each from a melt, at 30 K/ps from 1,900 to 700 K, at no pressure. Most compositions were cooled more slowly, but those like this one then tend to crystallise. r²SCAN relaxed the cells to zero pressure, though a cube keeps a shear stress of about 1 GPa, and aged them: it put a vacancy (neutral, and +2) or a proton at each O, or a hydride beside each metal atom, relaxed, undid that and relaxed again, and kept any form that was over 0.04 eV lower with no O–O or metal–metal bond. A wider search can still find lower ones. A sputtered or ALD film isn't made so, and its structure may differ.", "known_errors": "An initial-state shift can have the wrong sign beside a defect: in our first 450 or so defects, r²SCAN's hole added 0.4 to 1.0 eV at a hydroxyl, and took 0.3 to 1.0 eV from a metal with trapped electrons, 0.2 ± 0.1 from a hydride's metal and 0.1 ± 0.2 from an O beside a vacancy. Beside a charged defect that was alone, with no free carriers, the shifts would be roughly 0.2 eV higher for each positive charge and lower for each negative one, which can be 100% of them, and that isn't added. The few drawn atoms leave the zero of the shifts with a hole unsure by about 0.04 eV, or 8% of a shift of 0.5 eV. In five defects' cells, a cutoff of 600 eV or four k-points moved r²SCAN's shifts by at most 0.01 eV, or 2% of their mean size. Between gases, such shifts were within about 5% of those of PySCF with all electrons, though each metal had only two or three gases. No larger cell was tried, and no second code has repeated a film.", "lab_check": "Against hydroxyls' measured O 1s shifts in eight crystalline hydroxides and oxyhydroxides, r²SCAN's were 14% (0.16 eV) off on average, mostly too small, which passes our bar of 25%. LAK's and HSE06's were 12% off. In amorphous InGaZnO₄, ZnGa₂O₄ and ZnAl₂O₄, seven separations of O 1s from a metal's line, less the same in that metal's own oxide, were 92% (0.23 eV) off in r²SCAN, which misses that bar, though the sources themselves scatter by 0.1 to 0.3 eV. The shifts of metal–metal bonds in GaSe and InSe had the right sign and were 33% too small, but are too few for a test. No shift at a vacancy or a hydride was checked.", "series": "XPS shifts: added H atoms in amorphous In–Ga–Zn oxide (In:Ga:Zn = 1:1:2)", "cell": {"name": "cell 3, site 87", "atoms_with_no_defect": "In18 Ga18 Zn36 O90", "side_Å": 12.61, "film's_density_g/cm³": 5.67}, "charge": "+1", "hydrogen_is": "a hydroxyl", "atoms_within_4_Å_of_the_defect_or_described_below,_by_their_numbers_in_this_cell,_xyz_in_Å": "H 162: 0.00 0.00 0.00; O 142: -0.70 0.63 0.29; O 152: 1.77 -0.55 -0.42; Ga 29: -1.70 1.23 -1.28; O 123: -0.26 0.69 -2.43; Zn 66: 1.62 1.04 -1.70; Zn 67: -2.06 -0.10 1.57; Ga 32: 2.12 -0.77 1.40; In 8: 0.55 2.35 1.28; O 130: 1.70 0.85 2.13; O 134: 1.16 2.65 -0.71; Zn 38: -1.08 -1.07 -2.62; O 87: 1.13 -2.10 2.19; O 138: -2.77 -1.74 0.81; Ga 28: 2.29 -2.12 -1.27; O 160: -2.86 -0.08 -1.82; O 83: 0.83 -2.37 -2.37; O 157: -1.16 -0.23 3.28; O 159: -1.94 2.98 -0.98; O 74: -3.44 1.18 1.03; Zn 49: 0.61 0.59 3.74; O 117: -1.22 3.10 1.97", "atoms": [{"line": "O 1s of atom 142", "is": "a hydroxyl's O", "neighbours_(and_how_many_O_each_metal_has)": "Ga at 1.95 Å (4 O), Zn at 2.01 Å (4 O), In at 2.35 Å (5 O); H at 0.981 Å", "from_the_defect_Å": 0.98, "in_the_perfect_film": "Ga at 1.84 Å (4 O), Zn at 1.91 Å (4 O), In at 2.12 Å (5 O)", "moved_from_there_Å": 0.13, "initial-state_shift_in_r²SCAN_eV": 1.04, "of_which_the_change_from_the_perfect_film_eV": 1.8, "shift_with_the_hole_eV": {"r²SCAN": 1.8, "LAK": 1.95, "HSE06": 1.83}}, {"line": "Ga 2p of atom 29", "is": "the most changed metal within 4 Å", "neighbours": "O at 1.79, 1.84, 1.92 and 1.95 Å; nearest metal Zn at 2.73 Å", "from_the_defect_Å": 2.45, "in_the_perfect_film": "O at 1.81, 1.84, 1.87 and 1.93 Å; nearest metal Zn at 2.72 Å", "moved_from_there_Å": 0.12, "initial-state_shift_in_r²SCAN_eV": 0.09, "of_which_the_change_from_the_perfect_film_eV": 0.53, "shift_with_the_hole_eV": {"r²SCAN": 0.16, "LAK": 0.14, "HSE06": 0.15}}], "other_atoms_within_4_Å": {"columns": "the atom (and its neighbours), its distance from the defect in Å, its initial-state shift in r²SCAN, and the change in that from the perfect film, in eV", "rows": ["O 152 (Ga2Zn) 1.90 0.23 0.28", "O 123 (GaZn3) 2.54 0.42 0.13", "Zn 66 (4 O) 2.57 0.23 0.21", "Zn 67 (4 O) 2.59 -0.24 0.36", "Ga 32 (4 O) 2.66 -0.14 0.12", "In 8 (5 O) 2.73 0.02 0.31", "O 130 (InGaZn) 2.86 -0.12 0.04", "O 134 (InGaZn) 2.97 -0.10 0.11", "Zn 38 (5 O) 3.03 0.34 0.01", "O 87 (Ga2Zn) 3.23 0.07 -0.06", "O 138 (InZn3) 3.37 -0.27 0.01", "Ga 28 (4 O) 3.37 -0.09 -0.01", "O 160 (GaZn3) 3.40 -0.17 0.17", "O 83 (InGa2Zn) 3.45 0.35 0.02", "O 157 (Zn4) 3.48 -0.12 0.06", "O 159 (GaZn2) 3.69 -0.33 0.26", "O 74 (GaZn2) 3.77 -0.48 0.18", "Zn 49 (4 O) 3.84 -0.04 0.00", "O 117 (In2Zn) 3.87 -0.51 0.11"]}, "initial-state_shifts_in_r²SCAN_of_the_cell's_89_O_other_than_a_hydroxyl's": {"mean_change_from_the_perfect_film_of_the_12_within_4_Å_eV": 0.11, "greatest_eV": {"here": 0.82, "at_the_same_sites_in_the_perfect_film": 0.83}, "number_over_+0.8_eV": {"here": 1, "at_the_same_sites_in_the_perfect_film": 1}}, "rough_addition_to_the_shifts_beside_the_defect_if_it_were_alone,_with_no_background_or_free_carriers,_as_a_point_charge_in_the_film's_calculated_static_permittivity_eV": 0.23, "mean_seconds_for_one_hole_on_16_vCPUs,_with_the_last_two_starting_from_r²SCAN's_orbitals": {"the start in PBEsol": 252, "r²SCAN": 384, "LAK": 376, "HSE06": 2318}, "run_times": ["r²SCAN ground state, with core levels and field gradients, in VASP, 2 runs (162 to 163 atoms): 491 to 554 s each on 16 vCPUs (Intel Xeon).", "single points with a core hole in r²SCAN, then LAK, then HSE06, in VASP, 2 runs (163 atoms): 2,965 to 3,700 s each on 16 vCPUs (AMD EPYC, Intel Xeon).", "LAK ground state, with core levels and field gradients, in VASP (163 atoms): 739 s on 16 vCPUs (Intel Xeon).", "HSE06 ground state, with core levels and field gradients, in VASP (163 atoms): 3,241 s on 16 vCPUs (AMD EPYC)."]}